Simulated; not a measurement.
{"what": "Modifying a surface, as before an etch: added F, on bare W(110)", "coverage": "12 F atoms in the cell, which is 14.2 per nm², or 1 for each (1×1) cell of the unreconstructed face", "series": "The coverage changes, through 1, 3, 4, 6, 9, 12, 18 and 24 in the cell.", "method": "Plane-wave PAW DFT in our DFT code, with a smooth cutoff centred on 570 eV, a shifted 4×4 mesh, a dipole correction, and Gaussian smearing of 0.2 eV, extrapolated to zero. Slabs and gases were relaxed in r²SCAN+rVV10. RPBE and rev-vdW-DF2 are single points on the r²SCAN+rVV10 structures and lattice, and of those only rev-vdW-DF2 has dispersion. The cell keeps the untreated lattice, so a modified layer can be strained. Energies have no zero-point, thermal or spin–orbit terms, and none is a barrier. Each slab's energy had a search for lower electronic states, spin-polarised ones included. Each gas is the lowest of a few shapes, in each functional's own lowest spin, which needn't be the measured ground state.", "starting_surface": "W₆₀, over 84.8 Å². The slab was cut from the bulk crystal, with 5 atomic layers. The lowest 2 are held at the bulk's places.", "search": "Basin hopping with short anneals, on the learned potentials PET-MAD-XS and PET-MAD-S (1.6), which have no spin, tried 24,953 structures, with the added atoms on the surface, in its bonds and beneath it. The lowest structures at a neighbouring coverage (after a further search) and with other added elements were also tried here, first on a learned potential. The surface's own atoms could move, but none was added or lost. A structure didn't count if a molecule had come off, if two like added atoms had bonded, if one lay among the held atoms, or if it stood over 6 Å above the starting top. DFT calculated 16 of them and relaxed 1, with PET-MAD-S choosing the optimiser's steps. DFT ranked them without spin, apart from the few that had a search for lower states. The lowest in this cell needn't be the real surface's form, nor one that it can reach.", "known_errors": "This kind's check against measurements passed for structures, and missed for energies and levels. In r²SCAN+rVV10, 25 bond lengths of adatoms on metals, Si and Ge were off by a mean 1.3% (0.03 Å), and the commonest site was right in all 30 layers, though for I on Ni(100) the lowest structure was a rebuilt one, and not the measured overlayer. It overbound H, O, Cl and I on metals by a mean 12% of the bond to the free atom (0.41 eV in 14 cases, against a mark of 8%), and by 28% in the four with a halogen. On those 14, rev-vdW-DF2 erred by 12% and RPBE by 5%. They take the lowest calculated coverage, which can be below the measured one. In r²SCAN+rVV10, eight changes of a work function, ionisation energy or electron affinity were off by a mean 38% (0.51 eV, against a mark of 25%), and 11 of 12 measured signs were right. The largest error was 87% (2.6 eV), for O on diamond, where the search found a rebuilt layer that the real surface needn't have. Against nine measured enthalpies of reactions among main-group gases, the bare electronic energies were off by a mean 2% (0.16 eV) in r²SCAN+rVV10, 8% in RPBE, 5% in rev-vdW-DF2 and 2% in HSE06. Against four of tungsten's fluorides, which also lack spin–orbit coupling, r²SCAN+rVV10 overbound by a mean 7% (0.9 eV). Removal energies haven't been checked against measurements, and aren't etch rates. They can jump by several eV between coverages, with how well the hole heals. Of about 1,600 whose remaining atoms another calculation also reached, a fifth were over 10% lower with the rest in its lowest known form. RPBE's removal energies can be far below the others'. In one test each on Si, TiN and HfO₂, relaxing the slabs in RPBE at its own volume raised them by 1, 5 and 19% (up to 0.65 eV), which closed under a fifth of that difference. A second search, twice as hard and from another seed, ended over 0.05 eV a cell above or below the first in 3 of 78 plain overlayers, and in 33 of 76 rebuilt layers. Those 33 differed by a median 3% of the mean reaction energy (0.04 eV), and four by over 10%. On the same structures and one k-point, VASP differed from our DFT code by a mean 0.7% in both 173 reaction energies (0.01 eV) and 100 removal energies (0.03 eV).", "lowest_structure_in_r²SCAN+rVV10": "The added atoms lie on the surface, and break none of its back bonds.", "reaction_energies_eV (negative is downhill)": [{"reaction": "1/2 F₂(g) → F(surface)", "mean_from_the_starting_surface": {"r²SCAN+rVV10": -4.16, "RPBE": -3.42, "rev-vdW-DF2": -3.85}, "methods_on_its_sign": "they agree", "mean_from_9_to_12_in_the_cell": {"r²SCAN+rVV10": -4.04, "RPBE": -3.09, "rev-vdW-DF2": -3.63}}, {"reaction": "F(g) → F(surface)", "mean_from_the_starting_surface": {"r²SCAN+rVV10": -5.02, "RPBE": -4.4, "rev-vdW-DF2": -5.03}, "methods_on_its_sign": "they agree"}, {"reaction": "HF(g) → F(surface) + 1/2 H₂(g)", "mean_from_the_starting_surface": {"r²SCAN+rVV10": -1.35, "RPBE": -0.72, "rev-vdW-DF2": -1.14}, "methods_on_its_sign": "they agree"}], "taking_off_an_atom": {"about": "The energy to take one atom of the surface into the gas, alone or with ligands from within 5 Å. PET-MAD-S ranked up to 12 unlike atoms that have enough within that reach, mostly with only their own and the nearest others, and DFT relaxed what the easiest of those left behind. That had no further search, so each value is an upper bound on its reaction's energy in this cell. A lone atom was taken from a modified site. Bonds and moves are net changes, since a like atom can drop into the hole. Only these products were tried.", "from_this_surface": [{"leaves_as": "W(g)", "its_unpaired_electrons_in_r²SCAN+rVV10": 6, "energy_eV": {"r²SCAN+rVV10": 8.28, "RPBE": 7.08, "rev-vdW-DF2": 8.51}, "methods_on_the_sign": "they agree", "bonds_cut": {"W–W": 6, "W–F": 2}, "net_bonds_gained_by_the_rest": {"W–F": -2}, "atoms_tried": 2, "largest_move_of_the_rest_Å": 0.56}, {"leaves_as": "WF₄(g)", "its_unpaired_electrons_in_r²SCAN+rVV10": 0, "energy_eV": {"r²SCAN+rVV10": 6.06, "RPBE": 2.81, "rev-vdW-DF2": 4.97}, "methods_on_the_sign": "they agree", "bonds_cut": {"W–W": 6, "W–F": 7}, "net_bonds_gained_by_the_rest": {"W–F": -1}, "its_ligands": "It had 3 of its 4 ligands, and took 1 from other atoms.", "atoms_tried": 3, "largest_move_of_the_rest_Å": 1.66}, {"leaves_as": "WF₆(g)", "its_unpaired_electrons_in_r²SCAN+rVV10": 0, "energy_eV": {"r²SCAN+rVV10": 6.75, "RPBE": 2.76, "rev-vdW-DF2": 5.3}, "methods_on_the_sign": "they agree", "bonds_cut": {"W–W": 6, "W–F": 13}, "net_bonds_gained_by_the_rest": {"W–F": -1}, "its_ligands": "It had 3 of its 6 ligands, and took 3 from other atoms.", "atoms_tried": 2, "largest_move_of_the_rest_Å": 1.56, "with_the_rest_in_its_lowest_known_form": {"about": "Another calculation reached a lower structure of the remaining atoms, by taking W off the surface with added F (6 in the cell). Getting there from this one may take several hops, which weren't calculated.", "energy_eV": {"r²SCAN+rVV10": 5.01, "RPBE": 1.25, "rev-vdW-DF2": 3.75}}}], "from_the_starting_surface": [{"leaves_as": "W(g)", "its_unpaired_electrons_in_r²SCAN+rVV10": 6, "energy_eV": {"r²SCAN+rVV10": 10.45, "RPBE": 9.5, "rev-vdW-DF2": 10.59}, "methods_on_the_sign": "they agree", "bonds_cut": {"W–W": 6}, "atoms_tried": 1, "largest_move_of_the_rest_Å": 0.06}]}, "the_modified_layer": {"about": "All in r²SCAN+rVV10, as means over each group. For the surface's own atoms, two numbers are the values before and after the modification. Bonds are judged by distance. A back bond joins two of the starting surface's atoms, other than H and terminal groups, and counts as broken once it's 25% longer or another atom has gone into it. ICOHP (more negative for a stronger covalent bond, and not a bond energy) and the bond order ICOBI come from our DFT code's own, still provisional projection, and compare only between bonds of the same elements. Bader's charges are left out where their basins are in doubt. Löwdin's depend on the projection, and show only trends.", "added_atoms": [{"atoms": "6 F, bonded to 2 W", "height_over_those_Å": 1.58, "Bader_charge_e": -0.68, "Löwdin_charge_e": -0.45, "F–W": {"length_Å": 2.095, "range_Å": [2.06, 2.13], "ICOHP_eV": -3.05, "ICOBI": 0.32}}, {"atoms": "6 F, bonded to 3 W", "height_over_those_Å": 1.4, "Bader_charge_e": -0.7, "Löwdin_charge_e": -0.44, "F–W": {"length_Å": 2.232, "range_Å": [2.08, 2.45], "ICOHP_eV": -2.16, "ICOBI": 0.22}}], "lowest_and_highest_added_atom_over_the_starting_top_Å": [1.41, 1.75], "mean_distance_to_the_nearest_like_added_atom_Å": {"F": 2.48}, "the_surface's_atoms": [{"atoms": "6 W, bonded to 2 F of the added atoms", "rise_Å": -0.06, "Bader_charge_e": [-0.07, 0.52], "change_of_Löwdin_charge_e": 0.39, "back_bonds_an_atom": {"before": 6.0, "kept": 6.0}, "kept_back_bonds": {"to": "W", "length_Å": [2.717, 2.706], "ICOHP_eV": [-2.6, -2.46], "ICOBI": [0.621, 0.57]}}, {"atoms": "6 W, bonded to 3 F of the added atoms", "rise_Å": 0.17, "Bader_charge_e": [-0.07, 0.67], "change_of_Löwdin_charge_e": 0.48, "back_bonds_an_atom": {"before": 6.0, "kept": 6.0}, "kept_back_bonds": {"to": "W", "length_Å": [2.717, 2.765], "ICOHP_eV": [-2.6, -2.22], "ICOBI": [0.621, 0.519]}}], "broken_back_bonds_in_the_cell": 0}, "levels_eV": {"work_function_before_and_after": {"r²SCAN+rVV10": [4.93, 5.53], "RPBE": [4.64, 5.18], "rev-vdW-DF2": [5.0, 5.6]}, "its_change": {"r²SCAN+rVV10": 0.59, "RPBE": 0.53, "rev-vdW-DF2": 0.6}}, "other_structures": {"others_that_r²SCAN+rVV10_relaxed_to_within_0.01_to_0.2_eV_a_cell": 0}, "structure": {"about": "Relaxed in r²SCAN+rVV10, in Cartesian Å, and without its 36 deepest atoms.", "cell": [[10.485, 0.0, 0.0], [-3.813, 8.088, 0.0], [0.0, 0.0, 28.0]], "added": ["F 4.72 3.18 12.62", "F 5.20 5.88 12.62", "F 4.25 0.49 12.62", "F 9.49 0.49 12.62", "F -0.04 5.88 12.62", "F -0.52 3.18 12.62", "F 2.31 2.00 12.29", "F -1.98 7.39 12.29", "F 2.79 4.70 12.29", "F 3.27 7.39 12.29", "F 8.03 4.69 12.29", "F 7.56 2.00 12.29"], "others": ["W 5.38 7.30 11.04", "W -0.82 1.91 11.04", "W 4.42 1.91 11.04", "W 4.90 4.60 11.04", "W -0.34 4.60 11.04", "W 0.13 7.30 11.04", "W 1.40 0.70 10.81", "W 7.60 6.10 10.81", "W 1.88 3.40 10.81", "W 7.12 3.40 10.81", "W 2.36 6.10 10.81", "W 6.65 0.70 10.81", "W 2.88 1.32 8.76", "W -1.41 6.71 8.76", "W 3.35 4.02 8.76", "W -1.89 4.02 8.76", "W 3.83 6.71 8.76", "W 8.12 1.32 8.76", "W 6.65 8.08 8.68", "W 0.46 2.69 8.68", "W 6.18 5.39 8.68", "W 0.93 5.39 8.68", "W 5.70 2.69 8.68", "W 1.41 8.08 8.68"]}, "run_times": ["r²SCAN+rVV10 relaxation of the starting surface in our DFT code, with other functionals' single points (60 atoms): 1,754 s on 16 vCPUs (AMD EPYC).", "r²SCAN+rVV10 relaxations of a gas in our DFT code, with other functionals' single points, 7 runs (1 to 7 atoms): 29 to 1,851 s each on 8 vCPUs (AMD EPYC).", "relaxations with the treatment undone, on the learned potential PET-MAD-S (1.6): 15 s on 32 vCPUs (Intel Xeon).", "r²SCAN+rVV10 relaxations of the surfaces that products leave behind, in our DFT code, with other functionals' single points, 2 runs (59 to 71 atoms): 633 to 5,650 s each on 32 vCPUs (AMD EPYC, Intel Xeon).", "basin hopping on the learned potentials PET-MAD-XS and PET-MAD-S (1.6), 3 runs (72 atoms): 1,507 to 1,882 s each on 16 vCPUs (AMD EPYC).", "r²SCAN+rVV10 relaxations of a coverage's candidates in our DFT code, with other functionals' single points (72 atoms): 5,061 s on 32 vCPUs (Intel Xeon).", "relaxations with a learned potential, and not DFT, 3 runs (72 atoms): 1 s each on one shared H100."]}